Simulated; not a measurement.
{"formula": "Sr3AlN3", "space_group": "P6_3/m", "property": "effective masses", "method": {"name": "r²SCAN without spin–orbit coupling or phonons, as the bare bands' conductivity masses, averaged over each edge's carriers at 300 K", "program": "The DFT code and BoltzTraP2 26.3.1"}, "notes": ["A carrier's mass is the harmonic mean over directions.", "The distance to the next band is the least at one k-point, among the states within 0.1 eV of the edge."], "caution": "Some of these results are doubtful; see the notes after them.", "values": {"electron_mass_mₑ": 0.25, "electron_masses_by_direction_mₑ": {"in the ab plane": 0.21, "along c": 0.42}, "electron_density_of_states_mass_mₑ": 0.25, "effective_density_of_conduction_states_at_300_K_per_cm3": 3.2e+18, "conduction_bottom_at": "Γ", "distance_to_the_next_conduction_band_eV": 1.6, "hole_mass_mₑ": 2.4, "hole_masses_by_direction_mₑ": {"in the ab plane": 5.3, "along c": 1.2}, "hole_density_of_states_mass_mₑ": 4.8, "effective_density_of_valence_states_at_300_K_per_cm3": 2.6e+20, "valence_top_at": "Γ", "distance_to_the_next_valence_band_eV": 0.0}, "structure": {"cell": {"a": 7.603, "c": 5.37}, "sites": [["Sr", "6h", 0.359, 0.0733, 0.25], ["Al", "2c", "1/3", "2/3", 0.25], ["N", "6h", 0.1061, 0.6951, 0.25]], "relaxed_in": "r²SCAN", "starting_structure": "a calculated one from the Materials Project"}, "ground_state": {"method": "r²SCAN", "program": "dft", "energy_above_hull_meV_per_atom": 49, "magnetic_order": "none"}, "notes_on_the_results": {"notes": ["HSE06 puts the valence top at K, so the holes' masses may differ from these.", "The gap of these bands, 0.82 eV, is well under HSE06's with spin–orbit coupling, 1.37, so a light band's mass is probably too light.", "The remaining notes are on the crystal's structure and ground state.", "Another structure of this formula, one built by analogy with a form of Ca₃AlN₃, in space group P2_1/c, lies 35 meV per atom below the crystal.", "At its size, the gap in r²SCAN is typically 20 to 40% too narrow, by our tests, and can be under half the real one."], "on_the_method": {"known_error": "These bands' gap is far from HSE06's, which our tests don't cover, and a light band's mass can then be off by a factor of two or more."}}, "run_times": {"this_property": ["r²SCAN single point with band energies, 2 runs (14 atoms, 96 k-points): 10 s (bands at 27 k-points) and 11 s (bands at 40 k-points) on 4 vCPUs (AMD EPYC).", "r²SCAN single point with band energies, 4 runs (14 atoms, 96 k-points): from 10 s (bands at 132 k-points) to 17 s (bands at 320 k-points) on 16 vCPUs (AMD EPYC), summing to 49 s.", "BoltzTraP2, band interpolation and Boltzmann transport (14 atoms, 8 bands, 423 irreducible k-points): 32 s on 4 vCPUs (AMD EPYC).", "Together these used 17 vCPU-minutes."]}}